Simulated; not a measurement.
{"material": "amorphous SiO₂/largely crystalline HfO₂ with an oxide layer of 50% Ba and 50% Pa", "family": "dipole layers between amorphous silica and largely crystalline hafnia", "design": {"dopant": "Ba", "codopant": "Pa", "share": 50}, "added_cations_1e14_per_cm2": {"Ba": 3.63, "Pa": 3.63}, "method": "Learned potentials made this structure. NEP89 quenched the two films, and PET-MAD relaxed them, and then, with every mass set to 25 u, melted the middle of the stack at 5000 K, held it at 3200 K for 4.5 ps, cooled it to 1400 K in 9 ps and then to 100 K, and relaxed it. r²SCAN at 500 eV (PAW, Γ point, dipole correction) then relaxed it for up to 12 steps, towards 0.12 eV/Å. Atoms tagged 0 stayed where the potentials put them, and those tagged 2 moved as one body. The undoped stacks' and crystalline oxides' values were calculated beforehand in the DFT code, with the same PAW files. A threshold shift is the vacuum step of a blank, which is the same stack with a layer of HfO₂, less this stack's.", "check_against_measurements": "This method missed its check: for six elements, differences between mean shifts were 0.32 V off, where 0.25 was allowed and predicting no change gives 0.44. That supports a large change's direction, and not its size. The other quantities are unchecked. No measured shift was compared for Ba. No measured shift was compared for Pa.", "limits": "There is no silicon channel, gate metal or fixed charge, and the layer was put at the interface by hand. The potentials have no explicit long-range electrostatics. PET-MAD's energies favour large dipoles more than r²SCAN's do, so it probably exaggerates differences between layers. The slab's free faces can set its gap. The melt's height is fixed by an assumed volume for each oxide, which the added thickness mostly repeats.", "note": "This is one small glass. Its step scatters from glass to glass by 0.6 to 1.2 V, depending on the layer, so only the mean of many is a prediction. A state's shares are as the DFT code divides it among the atoms, and another division would give other shares.", "zero_of_the_shifts": "The blank only adds HfO₂ to HfO₂, which should shift nothing, yet its vacuum step lies 0.26 ± 0.05 V from that of the stack with no layer, for an unknown cause. So the zero of these shifts is unsure by about that much, and those from the blank were mostly more negative than the measured ones.", "threshold_shift_of_all_cells_V": {"mean": -0.665, "standard_error": 0.073, "cells": 128, "mean_from_the_stack_with_no_layer": -0.401}, "r2SCAN": {"vacuum_step_hafnia_less_silica_eV": -0.342, "slab_gap_eV": 3.24, "highest_filled_state_shares": {"O": 0.95, "Si": 0.0, "Hf": 0.04, "Ba": 0.0, "Pa": 0.01}, "lowest_empty_state_shares": {"O": 0.11, "Si": 0.0, "Hf": 0.01, "Ba": 0.0, "Pa": 0.88}, "threshold_shift_V": -1.585, "largest_force_left_eV_per_angstrom": 0.648, "dopants": {"Ba": {"effective_coordination_number": 6.47, "oxygen_bond_angstrom": 2.784, "share_of_its_oxygens_on_Si": 0.7, "share_of_its_oxygens_on_Hf": 0.3}, "Pa": {"effective_coordination_number": 5.5, "oxygen_bond_angstrom": 2.183, "share_of_its_oxygens_on_Si": 0.14, "share_of_its_oxygens_on_Hf": 0.77}}, "Si_O_Si_bridges": 43, "oxygens_on_one_Si": 10, "O_O_bonds": 0}, "structure_from_the_learned_potentials": {"cell_angstrom": [10.5, 10.5, 30.0], "elements": "O O O O Si O O Si Si Si O O Si O O O O Si Si O O O O O Si Si O Si O O O O O Si Si Si O Si Si Si Si O O O O O O Si O O O O O O O O O O Si Si Si O O Si O O Si O O O Si O O O O O Hf O O Hf O O O O Hf O O O O O O O Hf O Hf O Hf O O Hf O O Hf Hf Hf Hf O Hf Hf O O Hf O O Hf O O O O O O Hf Hf O Hf O O O O O Hf Hf Hf O O Hf O Hf O O Hf O O O O O O O Ba O Pa Pa O O Ba O O O O O Pa O Ba Ba Pa O", "tags": "1011010000011000100100010110010101111111100011011001010111101110100100012111122221221221111122111222111211122112121221212111211212122222122112221111111111111111111111", "positions_angstrom": [[1.495, 6.008, 10.743], [8.428, 9.501, 7.562], [1.231, 2.46, 9.746], [5.696, 7.498, 11.173], [6.46, 1.243, 6.085], [7.547, 8.677, 12.554], [7.334, 5.438, 5.802], [0.918, 10.482, 6.6], [5.293, 10.36, 8.33], [8.407, 6.592, 6.261], [3.147, 2.494, 6.168], [9.625, 4.645, 12.635], [8.292, 9.472, 13.779], [2.041, 4.934, 6.139], [6.105, 4.55, 8.052], [6.341, 0.931, 7.678], [5.149, 0.086, 9.938], [0.314, 2.493, 8.412], [7.405, 8.448, 8.257], [2.351, 8.501, 10.186], [0.814, 1.424, 7.322], [8.409, 8.034, 5.43], [5.873, 8.886, 7.869], [4.706, 5.241, 10.259], [0.693, 5.272, 7.006], [1.741, 10.013, 15.947], [0.201, 9.867, 16.412], [3.574, 0.929, 6.214], [9.287, 2.164, 8.805], [5.174, 2.708, 9.787], [3.861, 0.274, 7.689], [3.497, 6.885, 12.061], [2.281, 0.068, 5.702], [0.984, 9.12, 9.406], [0.508, 8.516, 13.852], [8.873, 4.98, 11.293], [8.064, 8.687, 15.179], [0.368, 6.343, 9.623], [8.586, 2.267, 10.281], [7.282, 7.778, 11.246], [2.138, 7.339, 11.345], [7.872, 6.982, 7.753], [10.147, 10.115, 5.651], [5.003, 0.852, 5.416], [4.492, 0.868, 17.547], [10.43, 7.916, 9.726], [0.218, 3.897, 7.671], [5.765, 1.468, 10.637], [1.716, 1.47, 12.24], [9.927, 5.966, 6.235], [1.153, 6.205, 8.234], [7.999, 3.711, 10.714], [7.592, 0.254, 5.425], [1.196, 7.893, 12.511], [3.555, 4.084, 8.179], [7.35, 1.26, 10.41], [2.156, 1.067, 15.891], [5.321, 1.5, 12.172], [0.81, 1.424, 10.956], [6.264, 4.364, 6.42], [4.932, 6.131, 11.608], [0.698, 10.461, 10.224], [7.951, 6.328, 11.512], [4.898, 4.13, 9.093], [9.753, 1.82, 11.345], [6.743, 2.852, 5.971], [3.355, 4.049, 6.554], [9.671, 5.351, 9.899], [0.94, 9.397, 7.804], [4.732, 4.597, 5.865], [8.635, 9.6, 5.953], [7.64, 8.512, 9.858], [4.479, 9.596, 22.769], [4.482, 8.893, 18.533], [2.005, 3.134, 18.072], [10.382, 7.477, 14.873], [9.514, 8.271, 16.791], [7.248, 0.85, 24.529], [1.95, 9.594, 22.563], [0.708, 2.596, 24.151], [7.248, 7.852, 24.541], [1.499, 5.968, 19.184], [7.248, 4.345, 24.535], [4.804, 4.35, 24.578], [2.582, 7.827, 18.36], [4.804, 7.844, 24.58], [4.483, 2.598, 22.764], [6.292, 8.363, 20.401], [3.427, 0.901, 20.9], [7.47, 3.214, 14.158], [0.022, 7.862, 21.227], [0.3, 3.837, 20.667], [5.953, 2.597, 24.158], [9.726, 9.596, 22.772], [8.11, 5.006, 18.348], [8.939, 0.512, 20.862], [6.283, 1.928, 18.288], [4.806, 0.849, 24.58], [7.199, 6.105, 22.58], [5.951, 9.596, 24.161], [3.118, 5.191, 16.591], [3.363, 4.283, 20.932], [5.022, 5.398, 17.463], [0.703, 6.097, 24.154], [9.316, 2.231, 19.516], [0.306, 9.67, 20.526], [2.041, 9.256, 19.591], [3.365, 7.846, 23.049], [5.947, 6.097, 24.161], [6.03, 0.434, 19.701], [0.702, 1.258, 19.858], [8.612, 7.848, 23.062], [8.27, 0.974, 18.428], [7.198, 9.598, 22.576], [7.73, 9.734, 19.483], [4.482, 6.098, 22.761], [10.06, 4.35, 24.582], [5.107, 10.237, 14.714], [2.001, 7.85, 24.527], [6.689, 1.427, 16.412], [9.728, 6.1, 22.768], [0.284, 5.944, 20.738], [4.423, 9.741, 20.323], [0.946, 7.395, 17.256], [3.368, 4.348, 23.046], [6.805, 4.727, 16.785], [0.759, 4.248, 15.42], [1.954, 2.599, 22.563], [4.814, 3.377, 18.081], [2.001, 4.343, 24.52], [5.318, 6.641, 20.538], [3.37, 0.847, 23.046], [8.616, 4.349, 23.061], [10.061, 0.848, 24.58], [9.73, 2.6, 22.768], [0.706, 9.594, 24.153], [9.022, 5.82, 19.98], [8.618, 0.848, 23.058], [2.001, 0.844, 24.517], [7.379, 8.96, 17.664], [3.426, 2.351, 16.807], [1.952, 6.103, 22.567], [10.059, 7.845, 24.585], [7.203, 2.602, 22.574], [9.738, 3.669, 18.064], [4.312, 2.881, 15.088], [9.874, 9.571, 13.353], [2.872, 9.082, 16.676], [3.53, 10.138, 12.51], [4.033, 6.429, 18.946], [2.169, 2.785, 20.238], [5.389, 9.289, 16.602], [7.526, 3.227, 19.421], [1.763, 9.435, 14.386], [2.982, 4.79, 13.961], [9.635, 9.056, 19.002], [9.101, 6.277, 17.076], [7.846, 0.509, 13.814], [5.278, 7.212, 16.333], [6.36, 5.739, 19.134], [0.925, 5.086, 17.207], [5.377, 5.349, 12.9], [7.698, 5.791, 14.499], [9.996, 2.3, 14.031], [6.146, 1.788, 14.384], [3.762, 7.899, 21.016]]}, "structure_after_r2SCAN": {"cell_angstrom": [10.5, 10.5, 30.0], "elements": "O O O O Si O O Si Si Si O O Si O O O O Si Si O O O O O Si Si O Si O O O O O Si Si Si O Si Si Si Si O O O O O O Si O O O O O O O O O O Si Si Si O O Si O O Si O O O Si O O O O O Hf O O Hf O O O O Hf O O O O O O O Hf O Hf O Hf O O Hf O O Hf Hf Hf Hf O Hf Hf O O Hf O O Hf O O O O O O Hf Hf O Hf O O O O O Hf Hf Hf O O Hf O Hf O O Hf O O O O O O O Ba O Pa Pa O O Ba O O O O O Pa O Ba Ba Pa O", "tags": "1011010000011000100100010110010101111111100011011001010111101110100100012111122221221221111122111222111211122112121221212111211212122222122112221111111111111111111111", "positions_angstrom": [[1.35, 6.039, 10.812], [8.428, 9.501, 7.562], [1.237, 2.488, 9.737], [5.686, 7.475, 11.32], [6.46, 1.243, 6.085], [7.653, 8.634, 12.55], [7.334, 5.438, 5.802], [0.918, 10.482, 6.6], [5.293, 10.36, 8.33], [8.407, 6.592, 6.261], [3.147, 2.494, 6.168], [9.712, 4.607, 12.498], [8.336, 9.546, 13.714], [2.041, 4.934, 6.139], [6.105, 4.55, 8.052], [6.341, 0.931, 7.678], [5.154, 0.084, 9.934], [0.314, 2.493, 8.412], [7.405, 8.448, 8.257], [2.416, 8.39, 10.061], [0.814, 1.424, 7.322], [8.409, 8.034, 5.43], [5.873, 8.886, 7.869], [4.725, 5.264, 10.226], [0.693, 5.272, 7.006], [1.742, 10.316, 15.861], [0.211, 10.039, 16.324], [3.574, 0.929, 6.214], [9.287, 2.164, 8.805], [5.176, 2.697, 9.753], [3.861, 0.274, 7.689], [3.45, 6.767, 12.042], [2.281, 0.068, 5.702], [1.056, 9.125, 9.402], [0.567, 8.697, 13.755], [8.889, 4.962, 11.203], [8.125, 8.834, 15.155], [0.325, 6.39, 9.602], [8.61, 2.227, 10.284], [7.276, 7.737, 11.267], [2.15, 7.333, 11.311], [7.872, 6.982, 7.753], [10.147, 10.115, 5.651], [5.003, 0.852, 5.416], [4.044, 1.407, 18.245], [10.429, 7.976, 9.708], [0.218, 3.897, 7.671], [5.777, 1.473, 10.609], [1.763, 1.629, 12.252], [9.927, 5.966, 6.235], [1.153, 6.205, 8.234], [8.013, 3.674, 10.694], [7.592, 0.254, 5.425], [1.321, 8.156, 12.409], [3.555, 4.084, 8.179], [7.359, 1.238, 10.399], [2.06, 1.391, 15.819], [5.321, 1.546, 12.13], [0.867, 1.46, 10.967], [6.264, 4.364, 6.42], [4.914, 6.068, 11.644], [0.914, 10.467, 10.274], [7.937, 6.273, 11.493], [4.898, 4.13, 9.093], [9.783, 1.753, 11.325], [6.743, 2.852, 5.971], [3.355, 4.049, 6.554], [9.598, 5.403, 9.779], [0.94, 9.397, 7.804], [4.732, 4.597, 5.865], [8.635, 9.6, 5.953], [7.592, 8.469, 9.866], [4.483, 9.714, 22.604], [4.482, 9.031, 18.359], [1.961, 3.45, 18.012], [10.379, 7.615, 14.681], [9.589, 8.392, 16.7], [7.252, 0.968, 24.363], [1.954, 9.712, 22.398], [0.712, 2.714, 23.986], [7.252, 7.97, 24.375], [1.392, 6.353, 19.026], [7.252, 4.463, 24.37], [4.809, 4.468, 24.412], [2.579, 8.021, 18.201], [4.808, 7.962, 24.415], [4.488, 2.716, 22.599], [6.241, 8.295, 20.25], [3.351, 0.995, 20.819], [7.562, 3.152, 14.434], [-0.317, 8.009, 21.011], [0.511, 4.072, 20.58], [5.957, 2.715, 23.992], [9.73, 9.714, 22.606], [8.076, 5.064, 18.265], [8.905, 0.55, 20.622], [6.083, 1.903, 18.305], [4.81, 0.967, 24.415], [7.203, 6.223, 22.414], [5.956, 9.714, 23.996], [3.211, 4.901, 16.291], [3.46, 4.4, 20.755], [5.047, 5.561, 17.187], [0.707, 6.215, 23.988], [9.202, 2.149, 19.155], [0.222, 9.799, 20.359], [1.977, 9.407, 19.445], [3.369, 7.964, 22.883], [5.952, 6.215, 23.996], [6.059, 0.422, 19.767], [0.637, 1.398, 19.67], [8.616, 7.966, 22.897], [8.075, 0.947, 18.17], [7.202, 9.716, 22.41], [7.624, 9.624, 19.389], [4.486, 6.217, 22.596], [10.064, 4.468, 24.417], [5.14, 10.225, 14.475], [2.005, 7.968, 24.362], [6.114, 0.984, 16.464], [9.732, 6.218, 22.602], [0.253, 6.086, 20.604], [4.325, 9.87, 20.138], [1.164, 7.489, 16.871], [3.372, 4.466, 22.88], [6.943, 5.261, 16.574], [0.586, 4.452, 15.289], [1.959, 2.717, 22.398], [5.122, 3.559, 17.584], [2.005, 4.462, 24.355], [5.146, 6.626, 20.335], [3.374, 0.965, 22.881], [8.62, 4.467, 22.895], [10.065, 0.966, 24.415], [9.735, 2.718, 22.603], [0.71, 9.712, 23.987], [8.979, 5.774, 19.901], [8.622, 0.966, 22.892], [2.005, 0.963, 24.351], [7.262, 8.866, 17.587], [3.387, 2.711, 16.775], [1.956, 6.221, 22.402], [10.063, 7.963, 24.419], [7.207, 2.72, 22.408], [9.678, 3.718, 17.868], [4.315, 2.71, 14.906], [9.905, 9.745, 13.28], [2.913, 9.457, 16.586], [3.568, 10.11, 12.389], [3.973, 6.542, 18.634], [2.175, 2.864, 20.106], [5.417, 9.321, 16.396], [7.474, 3.228, 19.222], [1.767, 9.678, 14.316], [2.841, 4.39, 13.625], [9.62, 9.168, 18.762], [9.332, 6.37, 17.085], [7.823, 0.563, 13.714], [5.05, 7.347, 16.069], [6.245, 5.666, 19.015], [0.867, 5.261, 17.068], [5.301, 5.159, 12.868], [8.123, 5.79, 14.406], [10.01, 2.229, 14.098], [6.122, 1.809, 14.322], [3.669, 7.999, 20.806]]}, "run_times": ["melt and quench of 2 cells with the learned potential PET-MAD, 64 runs (166 atoms): 2,533 to 7,048 s each on 4 vCPUs (AMD EPYC, Intel Xeon).", "r²SCAN relaxation, 128 runs (166 atoms): 292 to 1,799 s each on 16 vCPUs (AMD EPYC, Intel Xeon).", "HSE06 single point, 4 runs (166 atoms): 450 to 884 s each on 16 vCPUs (AMD EPYC, Intel Xeon)."]}